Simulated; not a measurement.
{"formula": "AlCrF5", "space_group": "Immm", "property": "refractive index and optical absorption", "method": {"name": "r²SCAN+U by independent particles, moved to HSE06's gap, without excitons, local fields, phonons or spin–orbit coupling", "program": "dft", "known_error": "We have no test on magnets, and in our tests on 54 other crystals with direct gaps over 1.2 eV, it missed the refractive index measured below the gap by 3% on average."}, "notes": ["The onsets share the error of HSE06's gap. In our tests on 44 magnetic insulators of 3d metals, HSE06 missed the measured gap, mostly an edge of absorption, by 0.7 eV on average, and was usually too wide.", "Coordinates of k are in the reciprocal axes of the conventional cell.", "The remaining notes are on the crystal's structure and ground state.", "In our tests on five chlorides and bromides, the gap in r²SCAN with a U was up to 1.5 eV too narrow. We have tested no fluoride, whose gap may be several eV too narrow.", "r²SCAN+U can choose the wrong magnetic order, or give one to a crystal that really has none."], "caution": "Some of these results are doubtful; see the notes after them.", "values": {"refractive_index_at_long_wavelengths": 1.42, "electronic_permittivity": 2.02, "refractive_index_at_589_nm": 1.43, "refractive_index_at_589_nm_by_polarisation": {"along a": 1.43, "along b": 1.42, "along c": 1.43}, "birefringence_at_long_wavelengths": 0.011, "birefringence_at_589_nm": 0.011, "abbe_number": 88, "onset_of_direct_absorption_at_1_per_μm_eV": 4.92, "onset_above_band_gap_eV": 1.48, "onset_of_direct_absorption_at_10_per_μm_eV": 9.14, "direct_absorption_at_589_nm_per_μm": 0, "efficiency_of_an_ideal_solar_cell_0.5_μm_thick_by_direct_absorption_percent": 0.3}, "structure": {"cell": {"a": 3.611, "b": 6.213, "c": 7.468}, "sites": [["Al", "2a", 0, 0, 0], ["Cr", "2c", 0.5, 0.5, 0], ["F", "2b", 0, 0.5, 0.5], ["F", "4g", 0, 0.291, 0], ["F", "4i", 0, 0, 0.2393]], "relaxed_in": "r²SCAN+U (U = 1 eV on Cr)", "starting_structure": "a calculated one from the Materials Project"}, "ground_state": {"method": "r²SCAN+U", "program": "dft", "energy_above_hull_meV_per_atom": 29, "magnetic_order": "ferromagnetic", "kind_of_order_is_decided_in_this_method": false}, "notes_on_the_results": {"notes": ["Every transition is moved up by 1.90 eV, which makes the least direct gap 3.48 eV, as in HSE06. The band gap in HSE06 is 3.44 eV, and without phonons nothing is absorbed between the two.", "The transition across r²SCAN+U's least direct gap, at the zone-boundary point k = (0, 0, 1), is forbidden or nearly so: its Kane energy 2|p|²/m is under 0.01 eV. No transition at that point up to 3.0 eV higher has a mean Kane energy of 1 eV.", "Direct absorption that is under 1 per μm, but can still matter in a thick piece, begins at the least direct gap of 3.48 eV.", "Some polarisation reaches 1 per μm at 4.84 eV, but from 5.30 to 6.24 eV none does, and only at 8.93 eV do they all. By axis, it is first reached at 4.84 eV along a, 6.88 eV along b and 8.93 eV along c. In between, the strongest absorption falls back to 0.15 per μm, at 5.35 eV.", "Up to 10 eV, the mean ε₂, smoothed, has peaks of 0.14 at 5.1 eV and 0.52 at 9.7 eV.", "The shift exceeds the gap that it corrects, so the strength of the absorption near the edge is uncertain. Where that absorption is strong, the index is uncertain too, even at long wavelengths. In a magnet one shift for all transitions is crude, and those within an ion's own shell, which colour many such crystals, are missing.", "A weaker band lies below the main absorption, and the onset at 1 per μm may be either's.", "The remaining notes are on the crystal's structure and ground state.", "The lowest calculated mixture of competing phases rests on the fitted energy of Cr, with which that metal's compounds are usually off by 0.1 eV for each of its atoms, and seldom by over 0.3. Alloys and other metal-rich compounds of Cr are left out in r²SCAN+U, and one of them might lower the mixture.", "The magnetic order is undecided, since the lowest states are too close to rank with confidence.", "The gap depends on the order: in r²SCAN+U and on the same k-points, another state, with opposed spins and no net moment, has a gap that is 0.17 eV wider."]}, "run_times": {"this_property": ["HSE06 single point with band energies (7 atoms, 108 k-points, bands at 1 k-point, spin-polarised): 20 s on 16 vCPUs (AMD EPYC).", "r²SCAN+U single point with independent-particle optics, 2 runs (7 atoms, 768 k-points, spin-polarised): 47 s (1 k-point for the optics, 16 empty bands) and 6.5 min (25 empty bands) on 4 vCPUs (AMD EPYC).", "Together these used 34 vCPU-minutes."]}}